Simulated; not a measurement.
{"formula": "SnHPO3", "space_group": "Cc", "property": "large polarons", "method": {"name": "r²SCAN+rVV10, by Fröhlich's model and Feynman's solution of it, from the band masses, the Born charges and the vibrations at Γ, with the response to a field in r²SCAN", "program": "dft", "known_error": "In our tests on six simple semiconductors and halides, the electrons' coupling lay within 20% of the value that follows from measurements in five (listed by Devreese, arXiv:cond-mat/0004497) and was half of it in CuCl (whose measured phonon we took from memory), and holes, edges of d or f bands and compounds of Pb, Bi or Po weren't tested."}, "notes": ["Spin–orbit coupling is left out. Where an edge is made of the levels of Sn, other than s levels, it can change that carrier's mass severalfold, and the other values change with the mass.", "Masses are in electron masses, at the polar phonons' energy from each band edge, and α is the Fröhlich coupling. The model leaves out short-range forces, which can trap a carrier whatever its α.", "Here k is in the reciprocal vectors of the cell that is given.", "The remaining notes are on the crystal's structure and ground state.", "The gap in r²SCAN+rVV10 is typically 20 to 30% too narrow, by our tests."], "values": {"electron_frohlich_coupling": 5.26, "electron_polaron_binding_meV": 252, "electron_polaron_mass_m_e": null, "hole_frohlich_coupling": 4.37, "hole_polaron_binding_meV": 211, "hole_polaron_mass_m_e": null, "mean_longitudinal_polar_phonon_meV": 44}, "structure": {"cell": {"a": 7.053, "b": 12.112, "c": 4.649, "beta": 122.48}, "sites": [["Sn", "4a", 0, 0.1333, 0], ["H", "4a", 0.055, 0.44, 0.5662], ["P", "4a", 0.3983, 0.1381, 0.8413], ["O", "4a", 0.0363, 0.2803, 0.2772], ["O", "4a", 0.2231, 0.0745, 0.5239], ["O", "4a", 0.2953, 0.1937, 0.0248]], "relaxed_in": "r²SCAN+rVV10", "starting_structure": "a measured one from the Crystallography Open Database"}, "ground_state": {"method": "r²SCAN+rVV10", "program": "dft", "energy_above_hull_meV_per_atom": 6, "magnetic_order": "none"}, "notes_on_the_results": {"notes": ["ε∞ is 3.49 and ε₀ is 9.21, and 1/ε∞ − 1/ε₀, as a mean over directions, is 0.178. The longitudinal polar modes that screen most lie between 13 and 141 meV. One mean stands for them only roughly.", "Electrons, at a point near k = (0.17, 0.28, −0.56): the conductivity mass is 2.0, and α uses ⟨√m⟩² = 2.4. Summed over the polar modes, α is 5.26, and with a mean phonon of 44 meV the length √(ħ/2mω) is 6.0 Å. The polaron is bound by 252 meV, and its mass is 14. With the band's anisotropy, the coupling adds to the polaron's mass, to first order, as α = 6.93 would in a round band. By direction and band, the masses run from about 0.95 to 9.8 or more, so one mass stands for them only roughly. The polaron's mass counts as no value, since at so strong a coupling it rises steeply with any error in α, and the carrier may trap itself.", "Holes, at Γ: the conductivity mass is 1.3, and α uses ⟨√m⟩² = 1.7. Summed over the polar modes, α is 4.37, and with a mean phonon of 45 meV the length √(ħ/2mω) is 7.0 Å. The polaron is bound by 211 meV, and its mass is 6.0. With the band's anisotropy, the coupling adds to the polaron's mass, to first order, as α = 5.88 would in a round band. By direction and band, the masses run from about 0.61 to 9.3 or more, so one mass stands for them only roughly. The polaron's mass counts as no value, since at so strong a coupling it rises steeply with any error in α, and the carrier may trap itself.", "Each band within 0.12 eV of an edge is calculated out to 0.4 Å⁻¹ from it, and interpolated smoothly between the calculated directions. The conductivity mass is from the carriers' mean squared speed in those bands, by Boltzmann's weights. Their kT is set to two fifths of the phonons' energy, so that a parabolic band's current would be carried at that energy.", "For the coupling and the range of masses, a band is taken as a parabola in each direction, which understates α and the polaron's mass where it flattens further out. Where it doesn't reach the phonons' energy, the parabola is fitted where it comes nearest to that, and is rough. In the coupling, a split-off band counts by its Boltzmann factor at 300 K, or is left out if it's over 0.04 eV away and flat in some direction. A polaron's mass is the conductivity mass times the factor that Feynman's whole solution gives for the ellipsoid that best fits its band."]}, "run_times": {"this_property": ["r²SCAN+rVV10 finite-difference Γ-point phonons with their ground state (12 atoms, 60 k-points): 42 s on 16 vCPUs (AMD EPYC).", "r²SCAN DFPT permittivity and Born charges with their ground state (12 atoms, 60 k-points, further k-points of its own for the field's response): 12 s on 16 vCPUs (AMD EPYC).", "r²SCAN+rVV10 single point with band energies, 2 runs (12 atoms, 60 k-points): 8 s (bands at 105 k-points) and 20 s (bands at 393 k-points) on 16 vCPUs (AMD EPYC).", "r²SCAN+rVV10 single point with band energies (12 atoms, 60 k-points, bands at 1 k-point): 9 s on 4 vCPUs (Intel Xeon).", "Together these used 22 vCPU-minutes."]}}